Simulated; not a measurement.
{"formula": "Rb4Mg3MnF12", "space_group": "Im-3m", "property": "refractive index and optical absorption", "method": {"name": "r²SCAN+U by independent particles, moved to HSE06's gap, without excitons, local fields, phonons or spin–orbit coupling", "program": "dft", "known_error": "We have no test on magnets, and in our tests on 54 other crystals with direct gaps over 1.2 eV, it missed the refractive index measured below the gap by 3% on average."}, "notes": ["In a magnet one shift for all transitions is crude, and those within an ion's own shell, which colour many such crystals, are missing.", "The onsets share the error of HSE06's gap. We have no test on such salts of divalent manganese, and in our tests on ten ionic halides without moments, to which it gave 4 to 6 eV, HSE06 was 1.1 to 2.6 eV narrower than the measured band gap.", "The remaining notes are on the crystal's structure and ground state.", "In our tests on five chlorides and bromides, the gap in r²SCAN with a U was up to 1.5 eV too narrow. We have tested no fluoride, whose gap may be several eV too narrow.", "r²SCAN+U can choose the wrong magnetic order, or give one to a crystal that really has none."], "caution": "The crystal's structure or ground state is in some doubt; see the notes after the results.", "values": {"refractive_index_at_long_wavelengths": 1.47, "electronic_permittivity": 2.16, "refractive_index_at_589_nm": 1.48, "abbe_number": 110, "onset_of_direct_absorption_at_1_per_μm_eV": 8.68, "onset_above_band_gap_eV": 2.31, "onset_of_direct_absorption_at_10_per_μm_eV": 9.49, "direct_absorption_at_589_nm_per_μm": 0, "efficiency_of_an_ideal_solar_cell_0.5_μm_thick_by_direct_absorption_percent": 0.0}, "structure": {"cell": {"a": 8.209}, "sites": [["Rb", "8c", 0.25, 0.25, 0.25], ["Mg", "6b", 0, 0.5, 0.5], ["Mn", "2a", 0, 0, 0], ["F", "12d", 0.25, 0, 0.5], ["F", "12e", 0.2586, 0, 0]], "relaxed_in": "r²SCAN+U (U = 1.7 eV on Mn)", "starting_structure": "a calculated one from the Alexandria database"}, "ground_state": {"method": "r²SCAN+U", "program": "dft", "energy_above_hull_meV_per_atom": 2, "magnetic_order": "ferromagnetic", "kind_of_order_is_decided_in_this_method": false}, "notes_on_the_results": {"notes": ["Every transition is moved up by 1.06 eV, which makes the least direct gap 6.40 eV, as in HSE06. The band gap in HSE06 is 6.37 eV, and without phonons nothing is absorbed between the two. The calculated cell is nearly 4 copies of a smaller one, whose bands it folds together, so the least direct gap here may be an indirect gap of that smaller cell.", "The transition across r²SCAN+U's least direct gap, at Γ in this cell's folded zone, is forbidden or nearly so: its Kane energy 2|p|²/m is under 0.01 eV. The first transition at that point whose mean Kane energy is 1 eV or more lies 2.59 eV higher.", "Direct absorption that is under 1 per μm, but can still matter in a thick piece, begins at the least direct gap of 6.40 eV.", "Up to 13 eV, the mean ε₂, smoothed by 0.1 eV, has peaks of 0.78 at 10.4 eV and 2.1 at 12.4 eV.", "The remaining notes are on the crystal's structure and ground state.", "The magnetic order is undecided, since the lowest states are too close to rank with confidence. The spins lie 7.1 Å or more apart and hardly couple, so they would be paramagnetic at all but the lowest temperatures.", "The gap depends on the order: in r²SCAN+U and on the same k-points, another state, with opposed spins and no net moment, has a gap that is 0.16 eV wider."]}, "run_times": {"this_property": ["HSE06 single point with band energies (20 atoms, 3×3×3 k-mesh, bands at 3 k-points, spin-polarised): 40 s on 16 vCPUs (Intel Xeon).", "r²SCAN+U single point with independent-particle optics (20 atoms, 6×6×6 k-mesh, 150 bands, k·p interpolation between the k-points, spin-polarised): 2.2 min on 4 vCPUs (Intel Xeon).", "r²SCAN+U single point with independent-particle optics (20 atoms, 6×6×6 k-mesh, 1 k-point for the optics, 43 empty bands, spin-polarised): 26 s on 16 vCPUs (Intel Xeon).", "Together these used 26 vCPU-minutes."]}}